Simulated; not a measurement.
{"formula": "BaY4Te6", "space_group": "Cmcm", "property": "plasma frequency and Fermi velocity", "method": {"name": "r²SCAN+rVV10", "program": "The DFT code and BoltzTraP2 26.3.1", "known_error": "In our tests on 28 metals, its plasma frequencies missed the measured ones by 13% in the median and were mostly too high, most of all in the magnets Fe and FeSn, at 1.7 and 2.6 times the measured."}, "notes": ["BoltzTraP2 interpolated the bands from 404 irreducible k-points. The sums over the Fermi surface are at 300 K, without spin–orbit coupling. The plasma frequency is Drude's, unscreened. All electrons are taken to have one mean free path λ, which isn't calculated. Correlations that make electrons heavier are left out."], "values": {"plasma_frequency_eV": 2.36, "rms_fermi_velocity_1e5_m_per_s": 4.4, "resistivity_times_mean_free_path_1e-16_ohm_m2": 41.2, "lowest_plasma_frequency_eV": 0.78, "highest_plasma_frequency_eV": 2.87, "resistivity_times_mean_free_path_along_best_axis_1e-16_ohm_m2": 27.7, "resistivity_times_mean_free_path_along_worst_axis_1e-16_ohm_m2": 256}, "structure": {"cell": {"a": 4.422, "b": 14.361, "c": 22.63}, "sites": [["Ba", "4c", 0, 0.1605, 0.25], ["Y", "8f", 0, 0.0923, 0.6251], ["Y", "8f", 0, 0.3592, 0.537], ["Te", "4a", 0, 0, 0], ["Te", "4c", 0, 0.8404, 0.25], ["Te", "8f", 0, 0.2675, 0.0883], ["Te", "8f", 0, 0.4553, 0.6571]], "relaxed_in": "r²SCAN+rVV10", "starting_structure": "a calculated one from the Alexandria database"}, "ground_state": {"method": "r²SCAN+rVV10", "program": "dft", "energy_above_hull_meV_per_atom": 27, "magnetic_order": "none"}, "notes_on_the_results": {"notes": ["The plasma frequency is 2.87 eV along b, 2.80 along a and 0.78 along c, with a root mean square of 2.36. On their own k-mesh, these sums have 0.36 states per eV and atom at the Fermi level.", "The resistivity times λ is 27.7 × 10⁻¹⁶ Ω m² along b, 30.5 along a and 256 along c, with a harmonic mean of 41.2."]}, "run_times": {"this_property": ["r²SCAN+rVV10 single point with band energies, 7 runs (22 atoms, 96 k-points): from 46 s (bands at 33 k-points) to 4.9 min (bands at 320 k-points) on 16 vCPUs, summing to 19 min.", "BoltzTraP2, band interpolation and Boltzmann transport, 4 runs (22 atoms, 7 bands): from 3 s (72 irreducible k-points) to 4 s (404 irreducible k-points) on 4 vCPUs (AMD EPYC), summing to 14 s.", "Together these used 5.0 vCPU-hours."]}}